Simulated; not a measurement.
{"formula": "ScZrIn2", "space_group": "Pmmm", "property": "Bader charges", "method": {"name": "r²SCAN, with Bader's analysis of the density", "program": "our DFT code", "known_error": "In our tests on over 100 crystals, our DFT code's and VASP's mean charges of an element differed by 0.01 e in the median, and by about 0.3 e at most, in perchlorates, where our DFT code's match a calculation with all the electrons."}, "notes": ["A Bader charge is not an oxidation state: in a salt it's usually smaller, and in an alloy it also counts how the atoms share the space.", "Our own script averages the atoms' charges, and gives any maximum of the density on a bond between two like atoms of a non-metal or metalloid to those atoms.", "Electrons between the atoms, as in an electride, count as an atom's unless the density has a maximum there.", "The remaining notes are on the crystal's structure and ground state.", "r²SCAN can give a metal moments that are too large, or that the real one lacks, and can choose the wrong order."], "caution": "The crystal's structure or ground state is in some doubt; see the notes after the results.", "structure": {"cell": {"a": 3.157, "b": 4.402, "c": 6.359}, "sites": [["Sc", "1a", 0, 0, 0], ["Zr", "1c", 0, 0, 0.5], ["In", "2t", 0.5, 0.5, 0.2491]], "relaxed_in": "r²SCAN", "starting_structure": "a calculated one from the Alexandria database"}, "values": {"mean_charges_e": {"Sc": 1.26, "Zr": 0.84, "In": -1.05}, "mean_basin_volumes_Å3": {"Sc": 13.5, "Zr": 19.2, "In": 27.9}}, "ground_state": {"method": "r²SCAN", "program": "our DFT code", "energy_above_hull_meV_per_atom": 11, "magnetic_order": "antiferromagnetic", "kind_of_order_is_decided_in_this_method": false}, "notes_on_the_results": {"notes": ["The remaining notes are on the crystal's structure and ground state.", "Another structure of this formula, one from Alexandria in space group P4/mmm, lies 9 meV per atom below the crystal.", "The magnetic order is undecided, since the lowest states are too close to rank with confidence."]}, "run_times": {"this_property": ["Our DFT code, r²SCAN single point with Bader charges (16 atoms, 624 k-points, spin-polarised): 2.3 min on 16 vCPUs (AMD EPYC)."]}}